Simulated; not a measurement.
{"formula": "Tl5UTe4", "space_group": "C2/m", "property": "orbital make-up of the electronic states", "method": {"name": "r²SCAN+rVV10, with Löwdin's projections of the states", "program": "our DFT code", "known_error": "In our tests on 61 crystals, our DFT code and VASP agreed within 0.05 eV on a centre and 1 point on a share nine times in ten, but another choice of orbitals often changes a share by 10 to 60% of itself, and typically moves a centre by 0.1 eV, or by 0.3 for an early metal's d and 0.7 for a metal's p."}, "notes": ["Our DFT code projects the states on free atoms' orbitals, made orthogonal by Löwdin's method, and our own script averages over energy, so counts and shares are approximate.", "A shell's centre is the mean energy of the middle 80% of its filled states, over all its element's atoms, and its marks are the means around their 10% and 90% points. Its count includes its share of the bonds, so a formally empty shell has one too.", "Energies are from the Fermi level, and states are counted down to −12 eV, or −17 for Tl 6s, Tl 6p, U 6d, Te 5s and Te 5p. A shell may have gaps between its marks, so its centre is a mean and needn't be a level. Weight in a distant band can pull a mark far out, and the centre too.", "In reality the 5f states of U are much changed by spin–orbit coupling and by correlation, which are left out, so their figures are only a rough guide.", "Densities of states are of both spins, and are converged to about 5%, except beside narrow peaks and in dips. Those at the Fermi level are averaged over about 0.1 eV, so beside a steep edge they take in its tail.", "The rest of the states lies in shells that aren't named, such as most elements' outer s, or in no orbital, as between the atoms. Most metals' empty p shells aren't projected on, so their neighbours' counts and shares take in part of that weight.", "The d shell of U is wide enough to take in part of the neighbours' states, so its weight in the filled states and at the Fermi level can be too high.", "These states are calculated without spin–orbit coupling, which would split Te 5p and Tl 6p.", "The remaining notes are on the crystal's structure and ground state.", "A partly filled 5f shell has several states in r²SCAN, and a calculation can end in one that is up to 0.1 eV per atom above the lowest, with another gap and another ranking of the magnetic orders. In our tests, r²SCAN's volumes for metals with moments on uranium ran from 4% too small to 7% too large.", "DFT can miss strong correlation in the 5f bands of uranium, so the real states at the Fermi level may be quite different.", "r²SCAN+rVV10 can give a metal moments that are too large, or that the real one lacks, and can choose the wrong order."], "caution": "The crystal's structure or ground state is in some doubt; see the notes after the results.", "values": {"filled_shells": {"Tl 6s": {"electrons_per_atom": 1.7, "centre_eV": -5.84, "lower_mark_eV": -7.9, "upper_mark_eV": -2.0}, "Tl 6p": {"electrons_per_atom": 1.2, "centre_eV": null, "lower_mark_eV": null, "upper_mark_eV": -1.5}, "U 6d": {"electrons_per_atom": 2.1, "centre_eV": null, "lower_mark_eV": null, "upper_mark_eV": -1.7}, "U 5f": {"electrons_per_atom": 3.1, "centre_eV": -0.52, "lower_mark_eV": -1.9, "upper_mark_eV": -0.3}, "Te 5s": {"electrons_per_atom": 1.7, "centre_eV": -11.21, "lower_mark_eV": -12.4, "upper_mark_eV": -8.8}, "Te 5p": {"electrons_per_atom": 4.3, "centre_eV": -2.56, "lower_mark_eV": -5.1, "upper_mark_eV": -1.5}}, "states_at_the_fermi_level_per_eV_per_atom": 0.18, "shares_at_the_fermi_level_percent": {"Tl 6p": 40, "U 5f": 35, "Te 5p": 12, "U 6d": 4, "Te 5s": 4, "Tl 6s": 3, "the rest": 2}, "states_at_the_fermi_level_per_eV_per_atom_of_its_element": {"Tl 6s": 0.01, "Tl 6p": 0.15, "U 6d": 0.08, "U 5f": 0.64, "Te 5s": 0.017, "Te 5p": 0.056}}, "structure": {"cell": {"a": 18.084, "b": 4.564, "c": 9.093, "beta": 113.69}, "sites": [["Tl", "2a", 0, 0, 0], ["Tl", "4i", 0.2592, 0, 0.3706], ["Tl", "4i", 0.3645, 0, 1.0069], ["U", "2c", 0, 0, 0.5], ["Te", "4i", 0.1702, 0, 0.7836], ["Te", "4i", 0.4405, 0, 0.6671]], "relaxed_in": "r²SCAN+rVV10", "starting_structure": "a calculated one from the Alexandria database"}, "ground_state": {"method": "r²SCAN+rVV10", "program": "our DFT code", "energy_above_hull_meV_per_atom": 32, "magnetic_order": "antiferromagnetic"}, "notes_on_the_results": {"notes": ["Part of Tl 6p lies far down, among the s bands, which pull its lower mark down to −11.0 eV, and can pull its centre too, which comes out at −4.35 eV, so neither is given as a value.", "Part of U 6d lies far down, among the s bands, which pull its lower mark down to −10.8 eV, and can pull its centre too, which comes out at −3.65 eV, so neither is given as a value.", "Within 1.5 eV of the Fermi level the density of states, per eV and atom and averaged over about 0.1 eV, is highest (1.16) at −0.35 eV. It stays above half of that from −0.47 to −0.23 eV. Unaveraged, it is under 0.002, as in a gap or a very light band, from about −0.85 to −0.50 eV.", "The remaining notes are on the crystal's structure and ground state.", "The ground state's moments on uranium are the spins alone, without the orbital moments that spin–orbit coupling brings. The real moments on uranium, and their order, may be quite different, and in many such metals they vanish.", "Spin–orbit coupling takes the ground state's density of states at the Fermi level from 0.18 to 0.22 per eV per atom."]}, "run_times": {"this_property": ["Our DFT code, r²SCAN+rVV10 single point with density of states (20 atoms, 8×8×8 k-mesh, 15×15×15 k-mesh for the density of states, spin-polarised): 42 min on 16 vCPUs (Intel Xeon)."]}}